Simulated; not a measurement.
{"formula": "Ti2Zn2In", "space_group": "Cmmm", "property": "orbital make-up of the electronic states", "method": {"name": "r²SCAN, with Löwdin's projections of the states", "program": "our DFT code", "known_error": "In our tests on 61 crystals, our DFT code and VASP agreed within 0.05 eV on a centre and 1 point on a share nine times in ten, but another choice of orbitals often changes a share by 10 to 60% of itself, and typically moves a centre by 0.1 eV, or by 0.3 for an early metal's d and 0.7 for a metal's p."}, "notes": ["Our DFT code projects the states on free atoms' orbitals, made orthogonal by Löwdin's method, and our own script averages over energy, so counts and shares are approximate.", "A shell's centre is the mean energy of the middle 80% of its filled states, over all its element's atoms, and its marks are the means around their 10% and 90% points. Its count includes its share of the bonds, so a formally empty shell has one too.", "In our tests against measurement (in arXiv:1505.05245 and arXiv:2007.11150), r²SCAN put the d states of Zn and Cd 1.6 to 3.2 eV too high.", "Energies are from the Fermi level, and states are counted down to −17 eV. A shell may have gaps between its marks, so its centre is a mean and needn't be a level. Weight in a distant band can pull a mark far out, and the centre too.", "Densities of states are of both spins, and are converged to about 5%, except beside narrow peaks and in dips. Those at the Fermi level are averaged over about 0.1 eV, so beside a steep edge they take in its tail.", "The rest of the states lies in shells that aren't named, such as most elements' outer s, or in no orbital, as between the atoms. Most metals' empty p shells aren't projected on, so their neighbours' counts and shares take in part of that weight.", "These states are calculated without spin–orbit coupling, which would split In 5p."], "caution": "The crystal's structure or ground state is in some doubt; see the notes after the results.", "values": {"filled_shells": {"Ti 3d": {"electrons_per_atom": 3.1, "centre_eV": -1.31, "lower_mark_eV": -4.3, "upper_mark_eV": -0.2}, "Zn 3d": {"electrons_per_atom": 9.9, "centre_eV": -7.41, "lower_mark_eV": -7.9, "upper_mark_eV": -6.9}, "In 5s": {"electrons_per_atom": 1.2, "centre_eV": -6.38, "lower_mark_eV": -8.8, "upper_mark_eV": -2.8}, "In 5p": {"electrons_per_atom": 2.8, "centre_eV": -3.06, "lower_mark_eV": -7.0, "upper_mark_eV": -1.0}}, "states_at_the_fermi_level_per_eV_per_atom": 0.41, "mean_states_per_eV_per_atom_in_ranges_from_the_fermi_level": {"−1.5 to 0 eV": 0.75, "−0.3 to 0 eV": 0.66, "0 to 0.3 eV": 0.42, "0 to 1.5 eV": 0.84}, "shares_at_the_fermi_level_percent": {"Ti 3d": 81, "In 5p": 5, "Zn 3d": 1, "the rest": 12}, "states_at_the_fermi_level_per_eV_per_atom_of_its_element": {"Ti 3d": 0.83, "Zn 3d": 0.012, "In 5s": 0.007, "In 5p": 0.1}}, "structure": {"cell": {"a": 4.211, "b": 13.232, "c": 2.969}, "sites": [["Ti", "4i", 0, 0.1173, 0], ["Zn", "4j", 0, 0.2963, 0.5], ["In", "2c", 0.5, 0, 0.5]], "relaxed_in": "r²SCAN", "starting_structure": "a calculated one from the Alexandria database"}, "ground_state": {"method": "r²SCAN", "program": "our DFT code", "energy_above_hull_meV_per_atom": 41, "magnetic_order": "antiferromagnetic", "kind_of_order_is_decided_in_this_method": false}, "notes_on_the_results": {"notes": ["Within 1.5 eV of the Fermi level the density of states, per eV and atom and averaged over about 0.1 eV, is highest (1.56) at +1.35 eV. Within 1.5 eV of the Fermi level it is lowest (0.41) at the Fermi level.", "The remaining notes are on the crystal's structure and ground state.", "The magnetic order is undecided, since the lowest states are too close to rank with confidence. Only some starts reach its moments, and DFT often gives such a metal moments that the real one lacks, so this one's may not be real."]}, "run_times": {"this_property": ["Our DFT code, r²SCAN single point with density of states (5 atoms, 972 k-points, 5,632-point k-mesh for the density of states, spin-polarised): 1.8 min on 16 vCPUs (AMD EPYC)."]}}